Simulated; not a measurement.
{"formula": "Sc4Mg3Rh", "space_group": "P4/mmm", "property": "Bader charges", "method": {"name": "r²SCAN, with Bader's analysis of the density", "program": "our DFT code", "known_error": "In our tests on over 100 crystals, our DFT code's and VASP's mean charges of an element differed by 0.01 e in the median, and by about 0.3 e at most, in perchlorates, where our DFT code's match a calculation with all the electrons."}, "notes": ["Sites are numbered by element in the order of the structure's list, and are given only where an element's atoms differ by 0.05 e or more.", "A Bader charge is not an oxidation state: in a salt it's usually smaller, and in an alloy it also counts how the atoms share the space.", "Our own script averages the atoms' charges, and gives any maximum of the density on a bond between two like atoms of a non-metal or metalloid to those atoms.", "Electrons between the atoms, as in an electride, count as an atom's unless the density has a maximum there."], "caution": "The crystal's structure or ground state is in some doubt; see the notes after the results.", "structure": {"cell": {"a": 3.328, "c": 15.595}, "sites": [["Sc", "2g", 0, 0, 0.1339], ["Sc", "2g", 0, 0, 0.4025], ["Mg", "1c", 0.5, 0.5, 0], ["Mg", "2h", 0.5, 0.5, 0.265], ["Rh", "1d", 0.5, 0.5, 0.5]], "relaxed_in": "r²SCAN", "starting_structure": "a calculated one from the Alexandria database"}, "values": {"mean_charges_e": {"Sc": 1.07, "Mg": -0.57, "Rh": -2.57}, "charges_of_unlike_sites_e": {"Sc1": 0.78, "Sc2": 1.36, "Mg1": -0.71, "Mg2": -0.49}, "mean_basin_volumes_Å3": {"Sc": 16.1, "Mg": 25.3, "Rh": 32.1}}, "ground_state": {"method": "r²SCAN", "program": "our DFT code", "energy_above_hull_meV_per_atom": 16, "magnetic_order": "antiferromagnetic", "kind_of_order_is_decided_in_this_method": false}, "notes_on_the_results": {"notes": ["The remaining notes are on the crystal's structure and ground state.", "The magnetic order is undecided, since the lowest states are too close to rank with confidence. DFT often gives a metal weak moments that the real one lacks, so this one's may not be real."]}, "run_times": {"this_property": ["Our DFT code, r²SCAN single point with Bader charges (8 atoms, 484 k-points, spin-polarised): 1.9 min on 4 vCPUs (AMD EPYC)."]}}